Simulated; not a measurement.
{"formula": "Cr3N2", "space_group": "R-3c", "property": "band gap", "method": {"name": "HSE06, without phonons or spin–orbit coupling", "program": "dft", "known_error": "In our tests HSE06 left no gap in two magnets that are measured to have one of about 1 eV or more."}, "notes": ["The calculation keeps the crystal's symmetry, so it could miss a gap that needs orbitals or charges to order, or atoms to pair.", "The remaining notes are on the crystal's structure and ground state.", "r²SCAN can give a metal moments that are too large, or that the real one lacks, and can choose the wrong order.", "r²SCAN puts the magnetic metals Cr, Fe and Co too low in energy beside many of their compounds, so this crystal's energy above the hull may be too high."], "caution": "The crystal's structure or ground state is in some doubt; see the notes after the results.", "values": {"band_gap_eV": 0.0}, "structure": {"cell": {"a": 4.866, "c": 14.393}, "sites": [["Cr", "18e", 0.3239, 0, 0.25], ["N", "12c", 0, 0, 0.1588]], "relaxed_in": "r²SCAN", "starting_structure": "a calculated one from the Alexandria database"}, "ground_state": {"method": "r²SCAN", "program": "dft", "energy_above_hull_meV_per_atom": 233, "band_gap_eV": 0.0, "magnetic_order": "ferrimagnetic", "kind_of_order_is_decided_in_this_method": false}, "notes_on_the_results": {"notes": ["Neither spin has a gap at the Fermi level in HSE06.", "The remaining notes are on the crystal's structure and ground state.", "Another structure of this formula, one from the Materials Project in space group I4/mmm, lies 149 meV per atom below the crystal.", "The magnetic order is undecided, since the lowest states are too close to rank with confidence.", "A non-collinear magnetic order, of which none was calculated, is likely to be lower.", "In its magnetic order, a distortion strains the crystal by up to 1.7% and shifts atoms by up to 0.04 Å, which is averaged out in the structure that is given."]}, "run_times": {"this_property": ["HSE06 single point with band energies (10 atoms, 144 k-points, bands at 9 k-points, spin-polarised): 5.3 min on 16 vCPUs (AMD EPYC).", "PBEsol+U single point, 2 runs (10 atoms, 3×3×3 k-mesh, spin-polarised): 5 to 9 s each on 4 vCPUs (AMD EPYC).", "PBEsol+U search for the lowest filling of the orbitals (10 atoms, 3×3×3 k-mesh, spin-polarised, light settings): 46 s on 4 vCPUs (AMD EPYC).", "HSE06 single point (10 atoms, 144 k-points, spin-polarised): 2.0 min on 16 vCPUs (AMD EPYC).", "Together these used 2.0 vCPU-hours."]}}